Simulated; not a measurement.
{"formula": "Ca5Pb3", "space_group": "P6_3mc", "property": "relaxed structure and formation energy", "method": {"name": "r²SCAN", "program": "our DFT code", "known_error": "On alloys and other crystals with few anions or none in our tests, it missed measured formation enthalpies by 0.05 eV per atom and volumes by 1.5% on average. Its competing phases and elements may have used any of our builds. Put on one zero, their energies agreed within 0.13 meV per atom in nine of ten, but about one magnetic run in fifty ended in another state."}, "notes": ["A learned potential took the relaxation's first steps, and DFT finished it. No distortion of lower symmetry was looked for, except any that an order of spins or orbitals brings, so the crystal may be unstable against one.", "The values with spin–orbit coupling rest on a further run, with no atom moved. All the others leave it out. In our tests on six compounds, our DFT code and VASP differed by 0.01 eV per atom on average in the coupling's effect on the formation energy.", "The hull is built from a list of measured and predicted phases of these elements, in the same method. Most of those were relaxed by a learned potential and then loosely by DFT, which in a few left the potential's cell as it was.", "Without spin–orbit coupling, which lowers free atoms of Tl, Pb, Bi and Po, the cohesive energy is too high.", "A label such as Ca1 counts that element's sites, in the structure's order.", "The formation energy is relative to fcc Ca and fcc Pb.", "The relaxed crystal is itself among the listed phases, one from the Materials Project.", "Its band edges weren't searched for again with spin–orbit coupling, so its gap with that may be too wide. Its two gaps alone don't show whether spin–orbit coupling has inverted the bands.", "Without spin–orbit coupling, the gap in r²SCAN of a compound of Pb, Bi or Po can be far wider than the real one, as it is in PbTe and Bi₂Te₃."], "caution": "Some of these results are doubtful; see the notes after them.", "structure": {"cell": {"a": 16.299, "c": 6.949}, "sites": [["Ca", "6c", 0.0917, 0.9083, 0], ["Ca", "6c", 0.2447, 0.7553, 0.4702], ["Ca", "6c", 0.4268, 0.5732, 0.9321], ["Ca", "12d", 0.0091, 0.343, 0.2112], ["Pb", "6c", 0.1294, 0.8706, 0.5297], ["Pb", "6c", 0.2029, 0.7971, 0.9244], ["Pb", "6c", 0.4571, 0.5429, 0.4427]], "relaxed_in": "r²SCAN", "before_relaxation": {"source": "a calculated one from the Materials Cloud three-dimensional crystals database, as copied in the data set Massive Atomic Diversity", "space_group": "P6_3mc", "cell": {"a": 16.155, "c": 6.796}, "sites": [["Ca", "6c", 0.0901, 0.9099, 0], ["Ca", "6c", 0.2457, 0.7543, 0.4621], ["Ca", "6c", 0.4245, 0.5755, 0.9333], ["Ca", "12d", 0.0089, 0.3416, 0.2105], ["Pb", "6c", 0.1301, 0.8699, 0.5207], ["Pb", "6c", 0.2025, 0.7975, 0.9234], ["Pb", "6c", 0.4592, 0.5408, 0.4454]]}}, "values": {"formation_energy_eV_per_atom": -0.686, "energy_above_hull_meV_per_atom": 15, "cohesive_energy_eV_per_atom": 3.04, "band_gap_eV": 0.15, "gap_is_direct": true, "least_direct_gap_eV": 0.15, "density_g_per_cm3": 5.12, "volume_Å3_per_atom": 33.31, "magnetic_order": "none", "formation_energy_with_spin_orbit_eV_per_atom": -0.712, "band_gap_with_spin_orbit_eV": 0.13, "least_direct_gap_with_spin_orbit_eV": 0.16, "dimensions_of_bonding": 3, "is_polar": true, "nearest_neighbours_Å": {"Ca–Pb": 3.13}, "neighbours": {"Ca1": "5 Pb at 3.18 to 3.83 Å and 2 Ca at 3.77 Å", "Ca2": "5 Pb (4 at 3.13 to 3.37 and 1 at 3.97 Å) and 6 Ca (2 at 3.81, 2 at 3.98 and 2 at 4.11 Å)", "Ca3": "5 Pb at 3.28 to 3.65 Å and 6 Ca (2 at 3.76, 2 at 3.80 and 2 at 4.11 Å)", "Ca4": "6 Pb at 3.27 to 3.65 Å and 8 Ca at 3.48 to 4.09 Å", "Pb1": "9 Ca at 3.26 to 3.83 Å and 1 Pb at 3.44 Å", "Pb2": "9 Ca (8 at 3.18 to 3.43 and 1 at 3.97 Å) and 1 Pb at 3.44 Å", "Pb3": "9 Ca at 3.13 to 3.65 Å"}, "lowest_mixture_of_other_formulas": [{"formula": "Ca2Pb", "space_group": "Pnma", "share_of_atoms": 0.75, "formation_energy_eV_per_atom": -0.717, "structure_is_from": "the Materials Project"}, {"formula": "CaPb", "space_group": "P4/mmm", "share_of_atoms": 0.25, "formation_energy_eV_per_atom": -0.656, "structure_is_from": "the Materials Project"}], "energy_above_that_mixture_meV_per_atom": 15}, "notes_on_the_results": {"notes": ["With a gap as narrow as this crystal's, r²SCAN can put the wrong valley lowest, as it does in Ge.", "Another structure of this formula, one built by analogy with a form of Ca₅Sn₃, in space group I4/mcm, is level with the crystal, and has nearly the same volume.", "Another structure of this formula, one from the Materials Project in space group P6_3/mcm, lies 10 meV per atom above the crystal.", "No moments survive from a start with parallel spins.", "The band gap is direct, at a point near k = (0, 0, 0.22). Here k is in the reciprocal axes of the conventional cell."]}, "run_times": {"relaxation_and_ground_state": ["The learned potential PET-MAD, first guess at the structure, which DFT may not use (48 atoms): 11 s on 4 vCPUs (AMD EPYC).", "Our DFT code, r²SCAN single point, 5 runs (48 atoms): from 17 s (16 k-points, light settings) to 99 s (16 k-points, spin-polarised) on 16 vCPUs (Intel Xeon), summing to 5.2 min.", "Our DFT code, r²SCAN relaxation (48 atoms, 20 k-points, 5 steps): 68 s on 16 vCPUs (Intel Xeon).", "Our DFT code, r²SCAN single point with band energies, 4 runs (48 atoms, 20 k-points): from 32 s (bands at 6 k-points) to 2.3 min (bands at 30 k-points) on 16 vCPUs, summing to 4.7 min.", "Our DFT code, r²SCAN+SOC single point with band energies (48 atoms, 16 k-points, bands at 8 k-points): 4.5 min on 16 vCPUs (Intel Xeon).", "Together these used 4.2 vCPU-hours."]}}